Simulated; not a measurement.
{"formula": "C10H8Cu2N8", "space_group": "P2_1/c", "property": "band gap", "method": {"name": "HSE06, without phonons or spin–orbit coupling, but for the values that name the coupling", "program": "dft", "known_error": "In our tests on 80 compounds of Cu or Ag, HSE06 missed the measured gap by 0.35 eV on average, and was usually too narrow."}, "notes": ["The remaining notes are on the crystal's structure and ground state.", "r²SCAN makes azides too stable beside N₂. So an azide can seem stable though the real one would release energy by giving off N₂."], "caution": "The crystal's structure or ground state is in some doubt; see the notes after the results.", "structure": {"cell": {"a": 8.8, "b": 7.762, "c": 10.03, "beta": 124.87}, "sites": [["Cu", "4e", 0.0478, 0.1405, 0.1107], ["C", "4e", 0.2551, 0.0633, 0.6232], ["C", "4e", 0.3238, 0.1851, 0.0475], ["C", "4e", 0.3563, 0.5328, 0.0837], ["C", "4e", 0.427, 0.228, 0.5053], ["C", "4e", 0.4461, 0.0486, 0.5223], ["N", "4e", 0.0968, 0.6884, 0.3084], ["N", "4e", 0.1131, 0.7102, 0.7307], ["N", "4e", 0.1347, 0.614, 0.6512], ["N", "4e", 0.2375, 0.2354, 0.6059], ["H", "4e", 0.1857, 0.0027, 0.6719], ["H", "4e", 0.3058, 0.0464, 0.0334], ["H", "4e", 0.3614, 0.6706, 0.1009], ["H", "4e", 0.4925, 0.1982, 0.9598]], "relaxed_in": "r²SCAN+rVV10", "starting_structure": "a measured one from the Crystallography Open Database"}, "values": {"band_gap_eV": 1.83, "gap_type": "direct", "valence_top_at": "Γ", "conduction_bottom_at": "Γ", "least_direct_gap_eV": 1.83, "band_gap_with_spin_orbit_eV": 1.82}, "ground_state": {"method": "r²SCAN+rVV10", "program": "dft", "energy_above_hull_meV_per_atom": 318, "band_gap_eV": 0.86, "magnetic_order": "none"}, "notes_on_the_results": {"notes": ["The gap with spin–orbit coupling is HSE06's, less the 0.01 eV that the coupling takes from the gap in r²SCAN on this structure.", "The remaining notes are on the crystal's structure and ground state.", "Its volume ends 8% smaller than in the measured structure from which it began."]}, "run_times": {"this_property": ["HSE06 single point with band energies (56 atoms, 30 k-points, bands at 6 k-points): 50 s on 32 vCPUs (AMD EPYC).", "r²SCAN single point, 2 runs (56 atoms): 12 s (3×3×3 k-mesh) and 18 s (72 k-points) on 16 vCPUs (AMD EPYC).", "r²SCAN single point with band energies, 2 runs (56 atoms, 36 k-points): 12 s (bands at 5 k-points) and 37 s (bands at 94 k-points) on 16 vCPUs (AMD EPYC).", "r²SCAN+SOC single point with band energies (56 atoms, 30 k-points, with a search for the band edges over many further k-points): 34 s on 16 vCPUs (AMD EPYC).", "Together these used 57 vCPU-minutes.", "Of these, the runs added for a study of the band edges with spin–orbit coupling (methods run: r²SCAN, r²SCAN+SOC) used 30 vCPU-minutes.", "A calculation may also rest on runs that weren't added for it."]}}